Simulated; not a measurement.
{"formula": "Zr3N4", "space_group": "I-43d", "property": "point defect", "of": {"defect": "interstitial N"}, "method": {"name": "r²SCAN supercell at one k-point, searched from several starting structures in PBEsol, corrected for its size, and set against HSE06's band edges", "program": "VASP 6.6.1, with our DFT code for the band edges and the permittivity, and pydefect 0.10.1 for the correction", "known_error": "This sort of defect wasn't checked systematically, but donors' levels deeper than 0.1 eV were 0.4 eV from measured ones on average, and anion vacancies' 0.6 eV; formation energies were 0.5 eV off for Schottky and Frenkel pairs, nearly all in halides, and a like calculation of neutral oxygen vacancies was 0.8 eV off."}, "notes": ["The remaining notes are on the crystal's structure and ground state.", "The measured crystal that matches it was made under high pressure, and may be only metastable at normal pressure.", "A real form can lie above another if it is made at high pressure or temperature. DFT can also misrank two forms, as r²SCAN puts rutile above anatase, and hcp Co above bcc."], "caution": "Some of these results are doubtful; see the notes after them.", "structure": {"cell": {"a": 6.776}, "sites": [["Zr", "12a", 0.375, 0, 0.25], ["N", "16c", 0.0647, 0.0647, 0.0647]], "relaxed_in": "r²SCAN", "starting_structure": "a measured one from the Crystallography Open Database"}, "values": {"host_band_gap_eV": 1.56, "stable_charges": [1, 0, -1], "further_charges_may_be_stable": true, "transition_levels": [{"charges": "+1/0", "above_valence_band_eV": 0.58, "below_conduction_band_eV": 0.98}, {"charges": "0/-1", "above_valence_band_eV": 0.66, "below_conduction_band_eV": 0.91}], "formation_energy_with_fermi_level_at_valence_band_top_eV": {"+1": 3.21, "0": 3.8, "-1": 4.46}, "formation_energy_with_fermi_level_in_mid_gap_eV": 3.67, "growth_for_these_energies": {"chemical_potentials_from_elements_at_0_K_eV": {"N": 0.0}, "in_equilibrium_with": ["the phases into which the crystal would decompose, in its place", "solid Zr₄N₅ from OQMD"]}, "unpaired_electrons": {"+1": 0, "0": 1, "-1": 0}, "capture_of_a_carrier": {"charge_before": 0, "captures": "electron", "zero_phonon_line_eV": 0.91, "relaxation_energy_eV": 0.47, "mean_phonon_energy_meV": 76, "huang_rhys_factor": 6.2, "classical_barrier_to_nonradiative_capture_eV": 0.1, "emission_peak_if_radiative_eV": null, "emission_width_at_300_K_eV": null}}, "ground_state": {"method": "r²SCAN", "program": "our DFT code", "energy_above_hull_meV_per_atom": 61, "magnetic_order": "none"}, "notes_on_the_results": {"notes": ["Charges from +3 to −3 were calculated, in a supercell of 56 atoms whose images lie 9.6 Å apart. There, at one mean-value k-point, away from Γ, VASP relaxed 24 defect structures with PBEsol, and then, with r²SCAN, the best at each charge that the defect held. A relaxation stops, often at its first step in the second functional, once it is predicted to gain under 4 meV more in the first or 8 meV in the second, and that gain is counted. One that runs out of steps may have up to 50 meV left. The size correction (after Kumagai and Oba) uses a static permittivity of 44.", "Aligned by the mean electrostatic potential, HSE06's valence-band top lies 0.44 eV below r²SCAN's, and its conduction-band bottom 0.12 eV above r²SCAN's, whose gap is 1.01 eV with the supercell's settings. Unless it is said below, a deep level stays put while those edges move, so its depth changes by that edge's shift.", "At a charge of −1, it has 1 N at 1.38 Å. At a charge of 0, with one unpaired electron and 48% of the atoms' spin on two N, it has 1 N at 1.32 Å. At a charge of +1, it has 2 N at 1.39 to 1.50 Å. At a charge of +3, it has 2 N at 1.34 Å.", "By these energies the crystal can't form from N₂ at 1000 K and 1 bar (−1.03 eV for N), so, of the growths that its competing phases allow, the one that needs the least of that gas is taken, whether or not it is the best. These energies put the crystal 32 meV per atom above its competing phases of other formulas, so it is taken as level with them, which narrows the chemical potentials' range or fixes them.", "At a charge of 0 the defect can capture an electron from the conduction-band bottom, which frees 0.91 eV. The atoms then move, by 1.4 amu^½ Å in mass-weighted distance, and give 0.47 eV to phonons, so the emission peaks at 0.43 eV. Of that relaxation, 0.14 eV is the correction for the cell's size, mostly for the ions' polarisation beyond it. The motion and its forces are only those within the cell. By the forces that set off that motion, the phonons' mean energy is 76 meV, and so the Huang–Rhys factor is 6.2. That makes the band 0.45 eV wide at half its height in the cold, and 0.47 eV at 300 K. The two states' parabolas cross 0.10 eV up, which is the classical barrier to capture without light. Any error in HSE06's gap passes into these energies. Stiff modes rule the phonons' mean energy, so the Huang–Rhys factor is a lower bound. By these energies so much of what the capture frees goes to phonons that it would hardly give light, so its peak and width are only for information. In our tests in GaN, this method's emission peaks were 0.15 to 0.9 eV too low.", "The search stops at a charge of +3, though the defect has more electrons to lose. So a level may be missing, and the formation energy too high where the Fermi level is low.", "At a charge of +3, but for the move of the valence-band top to HSE06's, holes are bound hardly more deeply than in the perfect crystal, if at all, and may lie on the host. So that charge isn't counted. Whether a charge more positive than +1 is stable isn't known, since that turns on an energy that this method can't give.", "These numbers aren't settled, and are only for information. With the Fermi level at the valence-band top, the formation energy came out at 2.38 eV at a charge of +3 and 3.00 eV at +2. Counted from the valence-band top, the runs put the level (+3/+1) at 0.42 eV.", "With the Fermi level at the valence-band top, the formation energy is 9.07 eV at a charge of −2 and 10.68 eV at −3. By these runs those charges are never stable, and in a larger cell the defect may not keep them.", "The charge 0 is stable by only 0.04 eV, which is within this method's error, so it may not be stable at all. Each charge's spin was chosen in PBEsol, at a k-point that splits degenerate levels, so a higher one may be the true one. Only the nearest neighbours are listed, so longer bonds may be left out.", "The remaining notes are on the crystal's structure and ground state.", "The crystal lies 61 meV per atom above another structure of this formula, one from the Materials Project in space group Pnma.", "At its size, the gap in r²SCAN is typically 20 to 40% too narrow, by our tests, and can be under half the real one."]}, "run_times": {"this_property": ["Our DFT code, r²SCAN single point (14 atoms, 4×4×4 k-mesh): 8 s on 4 vCPUs (AMD EPYC).", "Our DFT code, HSE06 single point with band energies (14 atoms, 5×5×5 k-mesh, bands at 1 k-point): 42 s on 16 vCPUs (AMD EPYC).", "Our DFT code, r²SCAN single point with band energies (14 atoms, 5×5×5 k-mesh, bands at 4 k-points): 7 s on 4 vCPUs (AMD EPYC).", "Our DFT code, r²SCAN DFPT Γ-point phonons, permittivity and Born charges with their ground state (14 atoms, 6×6×6 k-mesh, further k-points of its own for the field's response): 42 s on 16 vCPUs (AMD EPYC).", "pydefect, finite-size charge corrections, 30 runs: 2 to 3 s each on 4 vCPUs, summing to 66 s.", "Its runs, timed or not, include those on the perfect crystal, and any on an element, but not those behind its hull of competing phases."]}}